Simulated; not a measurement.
{"formula": "C4H5N3S", "space_group": "P2_1/c", "property": "effective masses", "method": {"name": "r²SCAN+rVV10 without spin–orbit coupling or phonons, as the bare bands' conductivity masses, averaged over each edge's carriers at 300 K", "program": "The DFT code and BoltzTraP2 26.3.1"}, "notes": ["A carrier's mass is the harmonic mean over directions.", "The distance to the next band is the least at one k-point, among the states within 0.1 eV of the edge.", "A density-of-states mass gives the effective density of states at 300 K, and can lie under the conductivity mass where a band isn't parabolic.", "Coordinates of k are in the reciprocal axes of the conventional cell.", "The remaining notes are on the crystal's structure and ground state.", "In a crystal of molecules, the gap in r²SCAN+rVV10 was typically 35 to 45% narrower than by G₀W₀ in our tests."], "caution": "The crystal's structure or ground state is in some doubt; see the notes after the results.", "structure": {"cell": {"a": 7.613, "b": 6.989, "c": 11.299, "beta": 113.19}, "sites": [["C", "4e", 0.0799, 0.1764, 0.1196], ["C", "4e", 0.1048, 0.2164, 0.7295], ["C", "4e", 0.2445, 0.5097, 0.1546], ["C", "4e", 0.422, 0.7391, 0.5488], ["H", "4e", 0.0125, 0.0368, 0.1024], ["H", "4e", 0.0584, 0.2324, 0.3032], ["H", "4e", 0.2944, 0.7366, 0.4599], ["H", "4e", 0.4935, 0.601, 0.5644], ["H", "4e", 0.5206, 0.6504, 0.0452], ["N", "4e", 0.1339, 0.2444, 0.0296], ["N", "4e", 0.1875, 0.047, 0.7476], ["N", "4e", 0.218, 0.0849, 0.5459], ["S", "4e", 0.3618, 0.7293, 0.1861]], "relaxed_in": "r²SCAN+rVV10", "starting_structure": "a measured one from the Crystallography Open Database"}, "values": {"electron_mass_mₑ": 12, "electron_masses_by_direction_mₑ": {"along b": 6.6, "at 2° from [10−1]": 16, "at 24° from the normal to the bc plane": 21}, "electron_density_of_states_mass_mₑ": 8.3, "effective_density_of_conduction_states_at_300_K_per_cm3": 6e+20, "conduction_bottom_at": "zone-boundary point k = (0.5, 0, 0)", "distance_to_the_next_conduction_band_eV": 0.0, "hole_mass_mₑ": 6.4, "hole_masses_by_direction_mₑ": {"at 2° from c": 3.6, "along b": 7.3, "at 2° from the normal to the bc plane": 18}, "hole_density_of_states_mass_mₑ": 8.0, "effective_density_of_valence_states_at_300_K_per_cm3": 5.7e+20, "valence_top_at": "near k = (0, 0.08, 0)", "distance_to_the_next_valence_band_eV": 0.0}, "ground_state": {"method": "r²SCAN+rVV10", "program": "dft", "energy_above_hull_meV_per_atom": 316, "magnetic_order": "none"}, "notes_on_the_results": {"notes": ["The remaining notes are on the crystal's structure and ground state.", "Another structure of this formula, a measured one (COD 2226802) in space group P-1, made of separate C₄H₅N₃S molecules whose atoms are bonded differently, lies 107 meV per atom below the crystal."], "on_the_method": {"known_error": "We have no test on crystals of molecules or on bands as narrow as its electrons' and holes', whose masses depend strongly on the functional, and whose real carriers often hop as small polarons."}}, "run_times": {"this_property": ["r²SCAN+rVV10 single point with band energies, 6 runs (52 atoms, 18 k-points): from 4 s (bands at 1 k-point) to 48 s (bands at 320 k-points) on 16 vCPUs, summing to 2.3 min.", "BoltzTraP2, band interpolation and Boltzmann transport (52 atoms, 12 bands, 480 irreducible k-points): 4 s on 4 vCPUs (AMD EPYC).", "Together these used 37 vCPU-minutes."]}}